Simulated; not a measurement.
{"subject": "Segregation of Ru in place of Si to the (103)[010] symmetric tilt boundary of MoSi2 (C11b)", "series": ["Guests in place of Si at the (103)[010] symmetric tilt boundary of MoSi2 (C11b), in which the guest changes", "Ru in place of Si at the grain boundaries of MoSi2 (C11b), in which the boundary changes"], "method": "Plane-wave PAW r²SCAN, at a cutoff of 450 eV, with no spin–orbit coupling, zero-point energy or entropy. The periodic cell has 180 sites and one guest for every 0.99 nm² of the boundary, 10.1 Å from its images. Its size is fixed, and its second boundary, whose atoms are held, is 12.1 Å away. The learned potential PET-MAD proposed forms at the boundary from 36 starts. r²SCAN relaxed 5 of those forms, mostly the likeliest to be lowest. The perfect crystal, in a cell of 81 sites, was searched likewise. Throughout, the perfect crystal included, the guest replaces one Si atom. It may prefer another sort of site, which isn't compared here. A guest beside a vacancy wasn't tried, and a large one may lie lower there. Relaxations ran to 0.015 eV/Å, looser than the program's default, on 4 k-points with a Gaussian smearing of 0.25 eV. Each energy is a single point on 24 k-points, at a smearing of 0.15 eV, with a search for lower electronic states, extrapolated to no smearing. In those the program solves a few k-points and interpolates to the rest, which isn't its default, and the search's trials take a coarser mesh. The other cells' meshes are about as dense. The other methods are such single points on r²SCAN's lowest structures, scaled to their own volume of MoSi2: PBEsol (360 eV, lengths × 0.9978) and RPBE (360 eV, lengths × 1.0101). Neighbours are an element's atoms up to 1.25 times as far as its nearest. A segregation energy is a form's energy less that of the guest's lowest form in the perfect crystal, so a negative one means that the boundary binds it. The perfect crystal's lowest form was also relaxed in r²SCAN in a cell of 432 sites. That changes its lowest energy by -0.01 eV in r²SCAN, +0.01 eV in PBEsol and +0.00 eV in RPBE, and the segregation energies count from there. Whether the guest would dissolve or precipitate isn't tested.", "known_errors": "In our tests on 6 cases in conducting compounds, twice the area moved the lowest segregation energy by 0.03 eV on average (3% of the mean size, and at most 0.05 eV), and the change in the work of separation by 0.02 eV on average (2% of the mean size, and at most 0.03 eV). Harder searches on other potentials found a form over 0.05 eV lower, in the bulk or at the boundary, in 1 of 20 random cases, and on the faces in 1 of 20. The wider cells were of NiAl, RuAl and TiN, the searches were in those, ZrN and TaN, and neither had a silicide or an antisite. In MoSi2 and WSi2 a defect's energy can converge slowly with the cell's size. So a weak binding's sign may differ at a lower coverage. ", "lab_check": "Too few measurements could be compared to pass or fail our segregation energies in conducting compounds. Against the only one, a loosely measured free energy in NiAl, r²SCAN bound the guest too strongly, by 438% of the measured size.", "clean_boundary": {"method": "r²SCAN", "crystal": "C11b", "disorientation_deg": 78.4, "energy_J_m2": 0.788, "excess_volume_A": -0.0, "work_of_separation_J_m2": 4.03, "roomiest_hole_radius_A": 1.75, "roomiest_hole_radius_in_the_bulk_A": 1.73, "repeat_in_coincidence_cells": 1, "found_by": "A search of 3,470 trials on interatomic potentials, ranked by the learned PET-MAD, varied the grains' slide, the boundary's number of atoms and its repeat, at the crystal's composition. r²SCAN relaxed the lowest candidates, and this is the lowest of those that ended soundly, or the simplest that ties with it."}, "doubts": ["Some of these results are doubtful; see the notes after them."], "in_the_perfect_crystal": [{"form": "in place of Si", "r²SCAN": {"site_without_the_guest": {"neighbours": "9 Si at a mean 2.88 Å and 5 Mo at a mean 2.60 Å", "Voronoi_volume_A3": 13.4}, "guest_to_neighbours_A": {"Mo": [2.49, 2.73, 2.73, 2.73, 2.73], "Si": [2.53, 2.53, 2.53, 2.53, 2.71]}, "guest_Voronoi_volume_A3": 13.4, "largest_move_of_the_host_A": 0.06, "guest_Bader_charge_e": -0.48, "guest_Hirshfeld_moment_muB": 0.0}, "PBEsol": {"guest_Hirshfeld_moment_muB": 0.0}, "RPBE": {"guest_Hirshfeld_moment_muB": 0.0}}], "at_the_boundary": [{"form": "in place of Si, on the plane", "such_places_per_nm2": 5.04, "r²SCAN": {"site_without_the_guest": {"neighbours": "6 Si at a mean 2.82 Å and 6 Mo at a mean 2.60 Å", "Voronoi_volume_A3": 13.4}, "guest_off_that_site_A": 1.14, "guest_to_neighbours_A": {"Si": [2.19, 2.19, 2.48, 2.48], "Mo": [2.76, 2.76, 2.76, 2.76, 3.03]}, "guest_Voronoi_volume_A3": 14.0, "largest_move_of_the_host_A": 0.32, "guest_Bader_charge_e": -1.43, "guest_Hirshfeld_moment_muB": 0.0, "segregation_energy_eV": -2.38}, "PBEsol": {"guest_Hirshfeld_moment_muB": 0.0}, "RPBE": {"guest_Hirshfeld_moment_muB": 0.0}}, {"form": "in place of Si, on the plane", "such_places_per_nm2": 5.04, "r²SCAN": {"site_without_the_guest": {"neighbours": "4 Mo at a mean 2.61 Å and 10 Si at a mean 2.85 Å", "Voronoi_volume_A3": 13.5}, "guest_to_neighbours_A": {"Si": [2.5, 2.5, 2.6, 2.6, 2.6, 2.6], "Mo": [2.6, 2.6, 2.79, 2.79]}, "guest_Voronoi_volume_A3": 13.4, "largest_move_of_the_host_A": 0.09, "guest_Bader_charge_e": -0.62, "guest_Hirshfeld_moment_muB": 0.0, "segregation_energy_eV": -1.8}}, {"form": "in place of Si, 2.0 Å from the plane", "such_places_per_nm2": 10.09, "r²SCAN": {"site_without_the_guest": {"neighbours": "8 Si at a mean 2.83 Å and 5 Mo at a mean 2.61 Å", "Voronoi_volume_A3": 13.3}, "guest_off_that_site_A": 0.39, "guest_to_neighbours_A": {"Si": [2.37, 2.37, 2.64, 2.68, 2.68, 2.7], "Mo": [2.55, 2.57, 2.77, 2.9, 2.92]}, "guest_Voronoi_volume_A3": 13.3, "largest_move_of_the_host_A": 0.2, "guest_Bader_charge_e": -0.77, "guest_Hirshfeld_moment_muB": 0.0, "segregation_energy_eV": -1.32}}, {"form": "in place of Si, 2.0 Å from the plane", "such_places_per_nm2": 10.09, "r²SCAN": {"site_without_the_guest": {"neighbours": "9 Si at a mean 2.87 Å and 5 Mo at a mean 2.61 Å", "Voronoi_volume_A3": 13.3}, "guest_to_neighbours_A": {"Si": [2.51, 2.51, 2.55, 2.55, 2.58, 3.12], "Mo": [2.62, 2.68, 2.68, 2.74, 2.74]}, "guest_Voronoi_volume_A3": 13.3, "largest_move_of_the_host_A": 0.12, "guest_Bader_charge_e": -0.53, "guest_Hirshfeld_moment_muB": 0.56, "segregation_energy_eV": -0.57}}], "lowest_form": {"segregation_energy_eV": {"r²SCAN": -2.38, "PBEsol": -2.06, "RPBE": -2.06}, "agreement": "The methods agree on the sign. In r²SCAN, PBEsol and RPBE the boundary binds the guest. They span 0.32 eV, or 13% of the largest."}, "cohesion": {"method": "The cell is parted at the weakest cut that was found for the clean boundary (others may be as weak) by 13 Å of vacuum, with a dipole correction, and relaxed. The change in the work of separation is the guest's energy on the faces less that in its lowest form at the boundary (Rice and Wang's measure), so a positive one strengthens it and a negative one embrittles it. This is ideal brittle parting, with no plasticity, and it matters only as far as the guest gathers there. r²SCAN relaxed 3 of the potential's forms on the faces.", "lab_check": "Too few measurements could be compared to pass or fail our changes to cohesion in conducting compounds. r²SCAN had the right sign for 0 of 2 guests that mechanical tests find to strengthen NiAl's boundaries, or for 2 of 2 with the guest left where the cut finds it. No other compound was checked.", "with_the_guest_in_its_lowest_form_on_or_just_under_either_face": {"form": "in place of Si, 0.2 Å beyond the outermost plane of a face that ends in Mo and Si", "r²SCAN": {"site_without_the_guest": {"neighbours": "5 Si at a mean 2.89 Å and 4 Mo at a mean 2.61 Å"}, "guest_off_that_site_A": 0.79, "guest_to_neighbours_A": {"Si": [2.32, 2.32, 2.76], "Mo": [2.8, 2.8, 3.1, 3.11, 3.3]}, "largest_move_of_the_host_A": 0.3, "guest_Bader_charge_e": -0.69, "guest_Hirshfeld_moment_muB": 0.0, "change_in_work_function_eV": -0.1, "segregation_energy_eV": -2.65}, "PBEsol": {"guest_Hirshfeld_moment_muB": 0.0}, "RPBE": {"guest_Hirshfeld_moment_muB": 0.0}, "change_in_work_of_separation_eV_per_guest": {"r²SCAN": -0.27, "PBEsol": -0.25, "RPBE": -0.27}, "at_this_coverage": {"r²SCAN": {"J_m2": -0.04, "percent_of_the_clean_work": -1.1}}, "agreement": "The methods agree on the sign. In r²SCAN, PBEsol and RPBE it lowers the work of separation of the boundary. They span 0.02 eV, or 7% of the largest."}, "with_the_guest_left_where_that_cut_finds_it": "the same form"}, "structure": {"about": "The lowest form at the boundary, relaxed in r²SCAN, in Å, from the guest outwards. The boundary is normal to z.", "cell": [[8.004, 6.192, 0.0], [-8.004, 6.192, 0.0], [0.0, 0.0, 24.246]], "atoms": "Ru 0.00 0.00 0.00; Si -1.92 1.06 0.00; Si 1.92 1.06 0.00; Si 0.00 1.39 2.06; Si 0.00 1.39 -2.06; Mo 1.67 -0.67 2.09; Mo -1.67 -0.67 -2.09; Mo -1.67 -0.67 2.09; Mo 1.67 -0.67 -2.09; Mo 0.00 3.03 0.00; Si 0.00 -2.64 1.95; Si 0.00 -2.64 -1.95; Si 3.18 -1.13 0.00; Si -3.19 -1.13 0.00; Mo 1.61 -3.13 0.00; Mo -1.61 -3.13 0.00; Si 0.00 -0.25 4.04; Si 0.00 -0.25 -4.04; Si 3.25 1.41 2.06; Si -3.25 1.41 -2.06; Si 3.25 1.41 -2.06; Si -3.25 1.41 2.06; Si 1.59 3.47 2.02; Si -1.59 3.47 -2.02; Si 1.60 3.47 -2.02; Si -1.60 3.47 2.02; Mo 3.23 3.08 0.00; Mo -3.23 3.08 0.00; Si 3.18 -2.70 2.03; Si -3.18 -2.70 -2.03; Si -3.18 -2.70 2.03; Si 3.18 -2.70 -2.03; Mo 1.60 1.82 4.05; Mo -1.60 1.82 -4.05; Mo -1.60 1.82 4.05; Mo 1.60 1.82 -4.05; Si 1.60 -2.32 4.06; Si -1.60 -2.32 4.06; Si -1.60 -2.32 -4.06; Si 1.60 -2.32 -4.06; Si 4.85 1.04 0.00; Si -4.85 1.04 0.00; Si 0.00 -5.13 0.00; Si 3.21 -0.24 4.05; Si -3.21 -0.24 -4.05; Si -3.21 -0.24 4.05; Si 3.21 -0.24 -4.05; Mo 4.83 -0.66 2.03; Mo -4.83 -0.66 -2.03; Mo -4.83 -0.66 2.03; Mo 4.83 -0.66 -2.03; Si 1.58 -4.77 2.02; Si -1.58 -4.77 -2.02; Si 1.59 -4.77 -2.02; Si -1.59 -4.77 2.02; Si 0.00 3.87 4.06; Si 0.00 3.87 -4.06; Mo 0.00 5.53 2.02; Mo 0.00 5.53 -2.02; Mo 0.00 -4.37 4.04; Mo 0.00 -4.37 -4.04; Si 1.60 0.16 6.08; Si -1.60 0.16 6.08; Si -1.60 0.16 -6.08; Si 1.60 0.16 -6.08; Mo 0.00 -1.90 6.07; Mo 0.00 -1.90 -6.07; Si 0.00 2.24 6.05; Si 0.00 2.24 -6.05; Si 6.41 -1.15 0.00; Si -6.41 -1.15 0.00; Mo 4.81 1.81 4.06; Mo -4.81 1.81 -4.06; Mo -4.81 1.81 4.06; Mo 4.81 1.81 -4.06; Si 4.81 -2.32 4.06; Si -4.81 -2.32 -4.06; Si 4.81 -2.32 -4.06; Si -4.81 -2.32 4.06; Mo 3.21 -1.90 6.08; Mo -3.21 -1.90 -6.08; Mo -3.21 -1.90 6.08; Mo 3.21 -1.90 -6.08; Si 3.20 2.24 6.06; Si -3.20 2.24 -6.06; Si -3.21 2.24 6.06; Si 3.21 2.24 -6.06; Si 1.60 -3.95 6.05; Si -1.60 -3.95 6.05; Si -1.60 -3.95 -6.05; Si 1.60 -3.95 -6.05; Si 6.41 -0.24 4.03; Si -6.41 -0.24 -4.03; Si -6.41 -0.24 4.03; Si 6.41 -0.24 -4.03; Mo 1.60 4.29 6.07; Mo -1.60 4.29 -6.07; Mo -1.60 4.29 6.07; Mo 1.60 4.29 -6.07; Si 4.81 0.16 6.08; Si -4.81 0.16 -6.08; Si 4.81 0.16 -6.08; Si -4.81 0.16 6.08; Mo 0.00 0.58 8.09; Mo 0.00 0.58 -8.09; Si 1.60 -1.47 8.07; Si -1.60 -1.47 8.07; Si -1.60 -1.47 -8.07; Si 1.60 -1.47 -8.07; Si 0.00 -6.03 6.08; Si 0.00 -6.03 -6.08; Si 1.60 2.63 8.10; Si -1.60 2.63 8.10; Si -1.60 2.63 -8.10; Si 1.60 2.63 -8.10; Mo 3.20 0.58 8.09; Mo -3.20 0.58 -8.09; Mo -3.20 0.58 8.09; Mo 3.20 0.58 -8.09; Si 0.00 -3.56 8.10; Si 0.00 -3.56 -8.10; Si 0.00 4.72 8.07; Si 0.00 4.72 -8.07; Si 3.20 -3.56 8.10; Si -3.20 -3.56 -8.10; Si 3.20 -3.56 -8.10; Si -3.20 -3.56 8.10; Si 4.80 -1.48 8.07; Si -4.80 -1.48 -8.07; Si 4.80 -1.48 -8.07; Si -4.81 -1.48 8.07; Si 0.00 -1.08 10.10; Si 0.00 -1.08 -10.11; Si 1.60 1.00 10.11; Si -1.60 1.00 10.11; Si 1.60 1.00 -10.11; Si -1.60 1.00 -10.11; Mo 6.40 0.58 8.09; Mo -6.40 0.58 -8.09; Mo 6.41 0.58 -8.09; Mo -6.41 0.58 8.09; Mo 0.00 3.05 10.11; Mo 0.00 3.05 -10.11; Si 3.20 -1.08 10.11; Si 3.20 -1.08 -10.11; Si -3.20 -1.08 10.11; Si -3.20 -1.08 -10.11; Mo 1.60 -3.14 10.11; Mo -1.60 -3.14 10.11; Mo 1.60 -3.14 -10.11; Mo -1.60 -3.14 -10.11; Mo 3.20 3.06 10.11; Mo 3.20 3.06 -10.11; Mo -3.20 3.06 10.11; Mo -3.20 3.06 -10.11; Si 4.80 1.00 10.11; Si -4.80 1.00 10.11; Si 4.80 1.00 -10.11; Si -4.80 1.00 -10.11; Si 0.00 -5.20 10.11; Si 0.00 -5.20 -10.11; Si 6.40 -1.08 10.10; Si 6.40 -1.08 -10.11; Si -6.41 -1.08 10.10; Si -6.40 -1.08 -10.11; Si 0.00 1.36 12.12; Mo 1.60 -0.66 12.12; Mo -1.60 -0.66 12.12; Si 0.00 -2.67 12.12; Si 3.20 1.36 12.12; Si -3.20 1.36 12.12; Si 1.60 3.53 12.12; Si -1.60 3.53 12.12; Si 3.20 -2.67 12.12; Si -3.20 -2.67 12.12; Mo 4.80 -0.66 12.12; Mo -4.80 -0.66 12.12; Si 1.60 -4.83 12.12; Si -1.60 -4.83 12.12; Mo 0.00 5.54 12.12"}, "notes_on_the_results": {"doubts": ["In the perfect crystal's larger cell, r²SCAN's final single point has forces of up to 0.28 eV/Å, so that form may lie somewhat lower."]}, "run_times": ["relaxations with the learned potential PET-MAD, which propose the guest's sites, 3 runs (81 to 180 atoms): 53 to 194 s each on 16 vCPUs (AMD EPYC, Intel Xeon).", "r²SCAN relaxation, 15 runs (81 to 180 atoms): 65 to 1,426 s each on 8 vCPUs (AMD EPYC, AMD EPYC 9755, Intel Xeon, Intel Xeon 6975P-C).", "r²SCAN single point, with a search for lower electronic states, in the DFT code, 4 runs (81 atoms): 231 to 459 s each on 8 vCPUs (AMD EPYC).", "PBEsol stresses of the perfect crystal, for its lattice, in the DFT code (3 atoms): 20 s on 16 vCPUs (AMD EPYC).", "PBEsol single point, with a search for lower electronic states, in the DFT code, 4 runs (81 atoms): 105 to 170 s each on 8 vCPUs (AMD EPYC).", "RPBE stresses of the perfect crystal, for its lattice, in the DFT code (3 atoms): 19 s on 16 vCPUs (AMD EPYC).", "RPBE single point, with a search for lower electronic states, in the DFT code, 4 runs (81 atoms): 97 to 196 s each on 8 vCPUs (AMD EPYC, Intel Xeon).", "r²SCAN single point, with a search for lower electronic states, in the DFT code, 2 runs (180 atoms): 28 to 52 s each on one H200.", "r²SCAN single point, with a search for lower electronic states, in the DFT code, 8 runs (180 to 432 atoms): 33 to 103 s each on one H100.", "PBEsol single point, with a search for lower electronic states, in the DFT code, 4 runs (180 to 432 atoms): 25 to 35 s each on one H100.", "PBEsol single point, with a search for lower electronic states, in the DFT code, 2 runs (180 atoms): 389 to 904 s each on 16 vCPUs (Intel Xeon).", "RPBE single point, with a search for lower electronic states, in the DFT code, 4 runs (180 to 432 atoms): 24 to 33 s each on one H100.", "RPBE single point, with a search for lower electronic states, in the DFT code, 2 runs (180 atoms): 198 to 731 s each on 16 vCPUs (AMD EPYC).", "rev-vdW-DF2 stresses of the perfect crystal, for its lattice, in the DFT code (3 atoms): 36 s on 16 vCPUs (Intel Xeon).", "rev-vdW-DF2 single point, with a search for lower electronic states, in the DFT code, 2 runs (81 atoms): 126 to 135 s each on 8 vCPUs (AMD EPYC).", "r²SCAN relaxation (432 atoms): 24 s on one H100.", "rev-vdW-DF2 single point, with a search for lower electronic states, in the DFT code, 2 runs (432 atoms): 25 to 35 s each on one H100."]}